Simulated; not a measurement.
{"formula": "TlZnInCl4", "space_group": "P2_1/m", "property": "relaxed structure and formation energy", "method": {"name": "r²SCAN+rVV10", "program": "our DFT code"}, "notes": ["The values with spin–orbit coupling rest on a further run, with no atom moved. All the others leave it out. In our tests on six compounds, our DFT code and VASP differed by 0.01 eV per atom on average in the coupling's effect on the formation energy.", "The hull is built from a list of measured and predicted phases of these elements, in the same method. Most of those were relaxed by a learned potential and then loosely by DFT, which in a few left the potential's cell as it was.", "Without spin–orbit coupling, which lowers free atoms of Tl, Pb, Bi and Po, the cohesive energy is too high.", "A label such as Cl1 counts that element's sites, in the structure's order.", "The formation energy is relative to hcp Tl, hcp Zn, fcc In and Cl₂ molecules.", "Our list of phases has no other structure of this formula, so none was compared.", "Without spin–orbit coupling, the gap in r²SCAN+rVV10 of a halide of Tl or Pb is typically about 10% too narrow.", "With spin–orbit coupling a gap in r²SCAN+rVV10 is usually too narrow, so it needn't be nearer the real one than the gap without."], "values": {"formation_energy_eV_per_atom": -1.257, "energy_above_hull_meV_per_atom": 4, "cohesive_energy_eV_per_atom": 2.96, "band_gap_eV": 3.34, "gap_is_direct": false, "least_direct_gap_eV": 3.44, "density_g_per_cm3": 4.52, "volume_Å3_per_atom": 27.62, "magnetic_order": "none", "formation_energy_with_spin_orbit_eV_per_atom": -1.228, "band_gap_with_spin_orbit_eV": 3.1, "least_direct_gap_with_spin_orbit_eV": 3.19, "dimensions_of_bonding": 3, "is_polar": false, "nearest_neighbours_Å": {"Zn–Cl": 2.24, "In–Cl": 3.12, "Tl–Cl": 3.13}, "neighbours": {"Tl": "9 Cl at 3.13 to 3.60 Å and 1 Zn at 3.58 Å", "Zn": "4 Cl (1 at 2.24, 2 at 2.26 and 1 at 2.27 Å) [ZnCl₄ tetrahedron, angles 102 to 112°]", "In": "8 Cl at 3.12 to 3.55 Å", "Cl1": "1 Zn at 2.24 Å, 3 In (1 at 3.12 and 2 at 3.55 Å) and 1 Tl at 3.13 Å", "Cl2": "1 Zn at 2.27 Å, 4 Tl (1 at 3.22, 1 at 3.47 and 2 at 3.60 Å) and 1 In at 3.41 Å", "Cl3": "1 Zn at 2.26 Å, 2 In at 3.13 and 3.29 Å and 2 Tl at 3.26 and 3.44 Å"}, "shortest_distances_of_other_pairs_Å": {"Zn–In": 3.73}, "lowest_mixture_of_other_formulas": [{"formula": "Tl2ZnCl4", "space_group": "P2_1/m", "share_of_atoms": 0.5, "formation_energy_eV_per_atom": -1.335, "structure_is_by_analogy": true}, {"formula": "In7Cl9", "space_group": "Pa-3", "share_of_atoms": 0.254, "formation_energy_eV_per_atom": -1.137, "structure_is_from": "the Materials Project"}, {"formula": "ZnCl2", "space_group": "P4_2/nmc", "share_of_atoms": 0.214, "formation_energy_eV_per_atom": -1.424, "structure_is_from": "the Materials Project"}, {"formula": "In", "share_of_atoms": 0.032}], "energy_above_that_mixture_meV_per_atom": 4}, "structure": {"cell": {"a": 6.594, "b": 6.883, "c": 9.062, "beta": 109.94}, "sites": [["Tl", "2e", 0.1928, 0.25, 0.0271], ["Zn", "2e", 0.8059, 0.25, 0.225], ["In", "2e", 0.3047, 0.25, 0.5795], ["Cl", "2e", 0.5672, 0.25, 0.3512], ["Cl", "2e", 0.643, 0.25, 0.9605], ["Cl", "4f", -0.0343, 0.4943, 0.7044]], "relaxed_in": "r²SCAN+rVV10", "before_relaxation": {"source": "a calculated one from the Alexandria database", "space_group": "P2_1/m", "cell": {"a": 7.095, "b": 7.176, "c": 9.078, "beta": 108.85}, "sites": [["Tl", "2e", 0.211, 0.25, 0.0406], ["Zn", "2e", 0.7797, 0.25, 0.2128], ["In", "2e", 0.2713, 0.25, 0.5658], ["Cl", "2e", 0.5694, 0.25, 0.3562], ["Cl", "2e", 0.6161, 0.25, 0.9514], ["Cl", "4f", 0.0046, 0.501, 0.7212]]}}, "notes_on_the_results": {"notes": ["DFT reaches this structure both by itself and after a learned potential has taken the relaxation's first steps. No distortion of lower symmetry was looked for, except any that an order of spins or orbitals brings, so the crystal may be unstable against one.", "Through its 9 Cl, Tl shares faces with 2 Tl, 1 Zn and 2 In, edges with 2 Tl, 3 Zn and 2 In, and corners with 4 Tl and 5 In. Through its 4 Cl, Zn shares a face with 1 Tl, edges with 3 Tl and 3 In, and corners with 2 In. Through its 8 Cl, In shares faces with 2 Tl, edges with 2 Tl, 3 Zn and 4 In, and corners with 5 Tl, 2 Zn and 2 In.", "No moments survive from a start with parallel spins.", "The band gap is indirect, from the zone-boundary point k = (0, 0.5, 0.5) to a point near k = (0.5, 0.33, 0). The least direct gap lies at a point near k = (0.5, 0.32, 0). Here k is in the reciprocal axes of the conventional cell."], "on_the_method": {"known_error": "On compounds with a large volume per atom in our tests, it missed measured formation enthalpies by 0.06 eV per atom and volumes by 1.7% on average. Its competing phases and elements may have used any of our builds. Put on one zero, their energies agreed within 0.13 meV per atom in nine of ten, but about one magnetic run in fifty ended in another state."}}, "run_times": {"relaxation_and_ground_state": ["The learned potential PET-MAD, first guess at the structure, which DFT may not use (14 atoms): 15 s on 4 vCPUs (AMD EPYC).", "Our DFT code, r²SCAN+rVV10 single point, 3 runs (14 atoms): from 6 s (3×3×3 k-mesh) to 12 s (24 k-points, spin-polarised) on 4 vCPUs (Intel Xeon), summing to 29 s.", "Our DFT code, r²SCAN+rVV10 relaxation, 4 runs (14 atoms): from 6 s (3×3×3 k-mesh, 2 steps) to 16 s (24 k-points, 8 steps) on 16 vCPUs (Intel Xeon), summing to 47 s.", "Our DFT code, r²SCAN+rVV10 single point with band energies, 2 runs (14 atoms, 24 k-points): 8 s (bands at 26 k-points) and 14 s (bands at 86 k-points) on 16 vCPUs (Intel Xeon).", "Our DFT code, r²SCAN+rVV10 single point with band energies (14 atoms, 24 k-points, bands at 10 k-points): 8 s on 4 vCPUs (Intel Xeon).", "Our DFT code, r²SCAN+rVV10+SOC single point with band energies, 2 runs (14 atoms, 3×3×3 k-mesh): 11 s (bands at 14 k-points) and 25 s (with a search for the band edges over many further k-points) on 16 vCPUs (Intel Xeon).", "Together these used 31 vCPU-minutes."]}}